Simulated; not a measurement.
{"formula": "Na2S", "space_group": "Fm-3m", "property": "point defect", "of": {"defect": "interstitial S"}, "method": {"name": "r²SCAN supercell at one k-point, searched from several starting structures in PBEsol, corrected for its size, and set against HSE06's band edges", "program": "VASP 6.6.1, with our DFT code for the band edges and the permittivity, and pydefect 0.10.1 for the correction"}, "notes": ["The remaining notes are on the crystal's structure and ground state.", "The gap in r²SCAN is typically 20 to 30% too narrow, by our tests."], "caution": "Some of these results are doubtful; see the notes after them.", "values": {"host_band_gap_eV": 3.53, "stable_charges": [2, 1, 0, -2], "further_charges_may_be_stable": true, "transition_levels": [{"charges": "+2/+1", "above_valence_band_eV": 0.12, "below_conduction_band_eV": 3.41}, {"charges": "+1/0", "above_valence_band_eV": 0.48, "below_conduction_band_eV": 3.05}, {"charges": "0/-2", "above_valence_band_eV": 2.77, "below_conduction_band_eV": 0.76}], "formation_energy_with_fermi_level_at_valence_band_top_eV": {"+3": 1.05, "+2": 0.44, "+1": 0.56, "0": 1.04, "-1": 3.88, "-2": 6.59}, "formation_energy_with_fermi_level_in_mid_gap_eV": 1.04, "growth_for_these_energies": {"favours_the_defect": "most", "chemical_potentials_from_elements_at_0_K_eV": {"S": -0.21}, "in_equilibrium_with": ["solid Na₂S₂ from the Materials Project"]}, "opposite_growth": {"chemical_potentials_from_elements_at_0_K_eV": {"S": -3.82}, "in_equilibrium_with": ["elemental Na"], "adds_to_formation_energy_eV": 3.62}, "unpaired_electrons": {"+2": 0, "+1": 1, "0": 0, "-2": 0}, "capture_of_a_carrier": {"charge_before": -2, "captures": "hole", "zero_phonon_line_eV": 2.7, "relaxation_energy_eV": 0.63, "mean_phonon_energy_meV": 26, "huang_rhys_factor": 24.2, "classical_barrier_to_nonradiative_capture_eV": 1.7, "emission_peak_if_radiative_eV": 2.07, "emission_width_at_300_K_eV": 0.44}}, "structure": {"cell": {"a": 6.509}, "sites": [["Na", "8c", 0.25, 0.25, 0.25], ["S", "4a", 0, 0, 0]], "relaxed_in": "r²SCAN", "starting_structure": "a measured one from the Crystallography Open Database"}, "ground_state": {"method": "r²SCAN", "program": "our DFT code", "energy_above_hull_meV_per_atom": 0, "magnetic_order": "none"}, "notes_on_the_results": {"notes": ["Charges from +4 to −2 were calculated, in a supercell of 48 atoms whose images lie 11.3 Å apart. There, at one mean-value k-point, away from Γ, VASP relaxed 23 defect structures with PBEsol, and then, with r²SCAN, the best at each charge that the defect held. A relaxation stops, often at its first step in the second functional, once it is predicted to gain under 4 meV more in the first or 8 meV in the second, and that gain is counted. One that runs out of steps may have up to 50 meV left. The size correction (after Kumagai and Oba) uses a static permittivity of 6.2.", "Aligned by the mean electrostatic potential, HSE06's valence-band top lies 0.42 eV below r²SCAN's, and its conduction-band bottom level with r²SCAN's, whose gap is 3.11 eV with the supercell's settings. Unless it is said below, a deep level stays put while those edges move, so its depth changes by that edge's shift.", "The level (0/−2) takes more than one electron at once, but there the charge −1 lies 0.07 eV higher, so near that a negative U isn't shown.", "At a charge of −2, it has 8 Na at 2.68 Å. At a charge of 0, it has 1 S at 2.10 Å, and one S atom has moved 1.0 Å away from it. At a charge of +1, with one unpaired electron and 74% of the atoms' spin on two S, it has 1 S at 2.00 Å, and one S atom has moved 1.0 Å away from it. At a charge of +2, it has 2 S at 2.11 Å, and one S atom has moved 0.7 Å towards it.", "From its element at 0 K, whatever else that would form, it costs 0.21 eV less.", "At a charge of −2 the defect can capture a hole from the valence-band top, which frees 2.70 eV. The atoms then move, by 2.6 amu^½ Å in mass-weighted distance, and give 0.63 eV to phonons, so the emission peaks at 2.07 eV. Of that relaxation, 0.28 eV is the correction for the cell's size, mostly for the ions' polarisation beyond it. The motion and its forces are only those within the cell. By the forces that set off that motion, the phonons' mean energy is 26 meV, and so the Huang–Rhys factor is 24. That makes the band 0.30 eV wide at half its height in the cold, and 0.44 eV at 300 K. The two states' parabolas cross 1.7 eV up, which is the classical barrier to capture without light. Any error in HSE06's gap passes into these energies. This capture is at the level (−1/−2), 2.70 eV above the valence-band top and 0.83 eV below the conduction-band bottom. That isn't among the levels above, since the state at a charge of −1 misses being stable by 0.07 eV where it comes nearest. In that state, with one unpaired electron and 61% of the atoms' spin on one S, it has 8 Na at 2.75 Å and 2 S at 3.29 Å. Stiff modes rule the phonons' mean energy, so the Huang–Rhys factor is a lower bound. The hole is taken from its band's edge, though by this method it first traps itself in this crystal, by 0.32 eV, which would lower the zero-phonon line by as much. In our tests in GaN, this method's emission peaks were 0.15 to 0.9 eV too low.", "That near the valence-band top, and at so high a charge, (+2/+1) may not lie in the gap at all, given the error of the correction for the cell's size.", "With the Fermi level at the valence-band top, the formation energy is 2.09 eV at a charge of +4. By these runs that charge is never stable, and in a larger cell the defect may not keep it.", "With the Fermi level less than 0.24 eV below the conduction-band bottom its energy is below zero, so it would form until it had pushed the Fermi level back.", "At a charge of +3, where it isn't stable, the last carriers may be the band's own, which only so small a cell holds near the defect. The size correction reaches 3.0 eV, so the energy at a charge of +3 and +2 is less sure. The level (+2/+1) lies inside r²SCAN's own valence band, and would leave the gap if it moved with that edge to HSE06's. By this method, the last hole at a charge of +2 is bound hardly more deeply, if at all, than one that traps itself in the perfect crystal, which gains 0.32 eV with its self-interaction avoided. So it may belong or pass to the host, and that charge may not be stable. Each charge's spin was chosen at a k-point that splits degenerate levels, and in PBEsol unless another came close there, so a higher one may be the true one. Only the nearest neighbours are listed, so longer bonds may be left out. HSE06 often makes so wide a gap too narrow, by a few tenths of an eV or, in the widest, by over 2 eV, so levels may lie further from one edge or both than is given, and one just inside the true gap may be missed. The edges' error also passes into the formation energies of charged states, and of those with a shallow or localised carrier.", "The remaining notes are on the crystal's structure and ground state.", "Learned potentials relaxed some other structures of this formula and put them higher, and DFT didn't calculate them, so one may still be lower."], "on_the_method": {"known_error": "This sort of defect wasn't checked systematically, but donors' levels deeper than 0.1 eV were 0.4 eV from measured ones on average, and anion vacancies' 0.6 eV; formation energies were 0.5 eV off for Schottky and Frenkel pairs, nearly all in halides, and a like calculation of neutral oxygen vacancies was 0.8 eV off."}}, "run_times": {"this_property": ["Our DFT code, r²SCAN single point (3 atoms, 5×5×5 k-mesh): 5 s on 4 vCPUs (AMD EPYC).", "Our DFT code, HSE06 single point with band energies (3 atoms, 4×4×4 k-mesh, bands at 1 k-point): 8 s on 16 vCPUs (AMD EPYC).", "Our DFT code, r²SCAN single point with band energies (3 atoms, 7×7×7 k-mesh, bands at 4 k-points): 5 s on 4 vCPUs (AMD EPYC).", "Our DFT code, r²SCAN DFPT Γ-point phonons, permittivity and Born charges with their ground state (3 atoms, 5×5×5 k-mesh, further k-points of its own for the field's response): 16 s on 4 vCPUs (Intel Xeon).", "pydefect, finite-size charge corrections, 26 runs: 2 to 4 s each on 4 vCPUs, summing to 65 s.", "Its runs, timed or not, include those on the perfect crystal, and any on an element, but not those behind its hull of competing phases."]}}